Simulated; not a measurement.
{"formula": "CuAs2O4", "space_group": "P4_2/mbc", "property": "the electronic and static permittivities, Born charges and optical vibrations at Γ", "method": {"name": "the dielectric response, starting from the crystal as relaxed in PBEsol", "program": "our DFT code", "run_in": "PBEsol", "as_run": ["Our DFT code calculated the response to a field and the vibrations at Γ by perturbation theory in PBEsol, for the relaxed crystal, in its magnetic order and averaged over that order's domains."], "by_quantity": ["birefringence: PBEsol, of the electrons alone, at long wavelengths; in size", "refractive index: PBEsol, of the electrons alone, at long wavelengths"], "in_general": "Perturbation theory gives the electronic permittivity and, except in most magnets, the Born charges. Where it can't take the ground state's functional, another stands in. Harmonic vibrations give the ions' part. Against measurements, r²SCAN's electronic permittivity was typically 5% off (HSE06's 2%), at worst 31% high or 66% low, and the top frequency 3%. Across 120 crystals, r²SCAN's static permittivity was typically 4% off below 20, and 21% above. Our DFT code gives the electrons' response and force constants. A repeat uses VASP. Our own scripts take slopes where runs give only forces or Berry phases, impose symmetry and sum rules, find the modes, and apply Gonze and Lee's formulas.", "caveats": ["In our tests r²SCAN's ε∞ was 7% above measurement in GaAs, but 29% in Cu₂O, whose band edge has d states."]}, "notes": ["Our DFT code calculated the response to a field and the vibrations at Γ by perturbation theory in PBEsol, for the relaxed crystal, in its magnetic order and averaged over that order's domains."], "caution": "Some of these results are doubtful; see the notes after them.", "values": {"electronic_permittivity": 4.89, "static_permittivity": 8.9, "refractive_index": 2.21, "birefringence": 0.404, "lowest_optical_vibration_at_Γ_in_cm⁻¹": 17, "highest_vibration_at_Γ_without_the_longitudinal_shift_in_cm⁻¹": 750, "highest_vibration_at_Γ_with_the_longitudinal_shift_in_cm⁻¹": 750}, "structure": {"cell": {"a": 8.69, "c": 5.563}, "sites": [["Cu", "4d", 0, 0.5, 0.25], ["As", "8h", 0.1578, 0.2044, 0], ["O", "8g", 0.2049, 0.7049, 0.25], ["O", "8h", 0.1224, 0.4069, 0]], "relaxed_in": "PBEsol", "starting_structure": "a measured one from the Crystallography Open Database"}, "notes_on_the_results": {"notes": ["Electronic permittivity ε∞, with the ions held: 4.27 in the plane of a and b and 6.11 along c, with a mean of 4.89. Well below the gap and above the vibrations, the mean gives a refractive index of 2.210, and the birefringence is 0.404, with the higher index for a field along c. In PBEsol, whose gaps are usually too narrow, the least direct gap is only 0.90 eV, so the index and the figures that follow from it may be too large. In our tests r²SCAN's ε∞ was 7% above measurement in GaAs, but 29% in Cu₂O, whose band edge has d states.", "Born charges in e, as means over directions: Cu +1.91 (principal values +1.69, +1.84 and +2.19), As +2.76 (principal values +1.55, +3.00 and +3.73), O1 −2.05 (principal values −3.94, −1.63 and −0.57), O2 −1.66 (principal values −2.70, −1.40 and −0.89).", "Static permittivity, with the ions free and the cell held: 7.21 in the plane of a and b and 12.2 along c, with a mean of 8.87. Of the 3.99 that the ions add to the mean, 1.70 comes from the vibration at 474 cm⁻¹ (kinetic energy 85% O and 14% As), 0.35 from that at 482 cm⁻¹ (77% O and 22% As) and 0.34 from that at 666 cm⁻¹ (89% O). The lowest vibration that adds 0.1 or more is at 56 cm⁻¹ (47% As, 29% Cu and 23% O), and adds 0.30. The polar vibrations' mean frequency, weighted by what each adds and taken over inverse squares, is 140 cm⁻¹.", "Optical vibrations at Γ, without the longitudinal shift, run from 17 to 750 cm⁻¹, and number 81. The lowest one's kinetic energy is 71% O, 16% Cu and 13% As, and the highest one's 90% O. With the field that a long polar wave brings, the polar vibrations reach 735 cm⁻¹ at most, so the highest frequency is still the 750 of one that isn't polar.", "The lowest frequency is too near zero to tell whether the crystal would distort, since for such a vibration a real one under 20 cm⁻¹ can't be told from an imaginary one."], "on_the_method": {"caveats": ["In PBEsol, whose gaps are usually too narrow, the least direct gap is only 0.90 eV, so the index and the figures that follow from it may be too large.", "The lowest frequency is too near zero to tell whether the crystal would distort, since for such a vibration a real one under 20 cm⁻¹ can't be told from an imaginary one."]}}, "run_times": {"this_calculation": ["Our DFT code, PBEsol DFPT Γ-point phonons, permittivity and Born charges with their ground state (56 atoms, 36 k-points, 4×4×4 k-mesh for the field's response in a reduced basis, spin-polarised): 2.0 h on 32 vCPUs (AMD EPYC)."]}}